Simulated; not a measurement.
{"formula": "TbCrTeO6", "space_group": "P-31c", "property": "band gap and magnetic moments under pressure", "method": {"name": "r²SCAN+U (U = 1 eV on Cr), from cells of slightly less and more volume with the shape and atoms relaxed, at 0 K", "program": "our DFT code", "known_error": "In our tests of r²SCAN on nine mostly stiff crystals without moments, the gap's dE/d ln V was on average 1.0 eV from the measured one and its dE/dP 7 meV per GPa, though a soft crystal's error per GPa can be many times that, and those tests say nothing of a magnet's slopes; none of those tests used our PAW files with 4f in the core."}, "notes": ["With 4f held in the core, the band edges are those of the other electrons, and the real crystal may have a 4f level between them.", "The slopes leave out spin–orbit coupling, which can change them.", "The remaining notes are on the crystal's structure and ground state.", "Tb is calculated as trivalent, with its 4f electrons held in the core, so their moment and levels are left out. Its PAW file is pslibrary's, regenerated with an added f projector that was set by agreement with VASP.", "Tb's filled 4f level can really lie above the anions' bands, and narrow the gap greatly.", "In our tests on oxides, the gap in r²SCAN with a U missed measured ones by 0.5 eV on average, and was about as often too wide as too narrow.", "The ground state's values with spin–orbit coupling are our DFT code's without it, plus the changes that VASP finds in r²SCAN+U, since our DFT code can't add it with our PAW files that hold 4f electrons in the core.", "r²SCAN+U can choose the wrong magnetic order, or give one to a crystal that really has none."], "caution": "Some of these results are doubtful; see the notes after them.", "values": {"gap_slope_with_pressure_meV_per_GPa": 20.4, "gap_slope_with_log_volume_eV": -3.26, "least_direct_gap_slope_with_log_volume_eV": null, "log_moment_slope_with_log_volume": 0.12, "hydrostatic_bulk_modulus_GPa": 160}, "structure": {"cell": {"a": 5.125, "c": 9.782}, "sites": [["Tb", "2b", 0, 0, 0], ["Cr", "2c", "1/3", "2/3", 0.25], ["Te", "2d", "2/3", "1/3", 0.25], ["O", "12i", 0.009, 0.3665, 0.6407]], "relaxed_in": "r²SCAN+U (U = 1 eV on Cr)", "starting_structure": "a calculated one from the Materials Project"}, "ground_state": {"method": "r²SCAN+U", "program": "our DFT code", "energy_above_hull_meV_per_atom": 0, "band_gap_eV": 3.2, "band_gap_with_spin_orbit_eV": 3.2, "magnetic_order_without_4f_moments": "antiferromagnetic"}, "notes_on_the_results": {"notes": ["With 2% less and more volume (steps of 0.02 in ln V), and the shape and atoms relaxed, in the same magnetic order, the pressure changes by +3.33 and −3.06 GPa, which is a bulk modulus of 160 GPa. Each 1% of volume changes a by 0.23% and c by 0.54%.", "The r²SCAN+U gap changes by +65 meV when squeezed and by −66 meV when stretched, so dE/d ln V is −3.26 eV and dE/dP is 20.4 meV per GPa.", "The least direct gap changes by +43 meV when squeezed and by −70 meV when stretched. Those make no single slope. The squeezed side alone gives a dE/d ln V of −2.16 eV and the stretched side −3.48, and neither counts as a result.", "The integral of the spin density's size, which is 0.35 μB per atom, changes by −0.25% when squeezed and by +0.25% when stretched, so d ln m/d ln V is 0.12.", "The remaining notes are on the crystal's structure and ground state.", "Learned potentials relaxed some other structures of this formula and put them higher, and DFT didn't calculate them, so one may still be lower."]}, "run_times": {"this_property": ["Our DFT code, r²SCAN+U relaxation in a fixed cell, 7 runs (36 atoms, 90 k-points, spin-polarised): from 80 s to 1.9 min (both of those: 4 steps) on 16 vCPUs (AMD EPYC), summing to 11 min.", "Our DFT code, r²SCAN+U single point with band energies, 3 runs (36 atoms, 90 k-points, bands at 63 k-points, spin-polarised): 57 to 63 s each on 16 vCPUs (AMD EPYC), summing to 3.0 min.", "Together these used 3.7 vCPU-hours."]}}